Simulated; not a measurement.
{"formula": "Ru2HfSi", "space_group": "P4/mmm", "property": "optical response and colour of a metal", "method": {"name": "r²SCAN", "program": "dft", "known_error": "In our tests on 21 metals, its reflectance near 633 nm missed the measured one by 4 percentage points in the median, but by 19 to 28 in copper, TiN and AuAl₂, and in an earlier test by 38 in VN."}, "notes": ["The spectrum is that of independent particles, without local fields or spin–orbit coupling. The free electrons' damping isn't calculated, but taken as 0.1 eV. The transitions between bands are smeared by 0.1 eV, and their lifetimes, which would smooth peaks and dips, are left out.", "A reflectance is a flat surface's at normal incidence, and the colour is that of its mirror reflection in daylight. They and ε are means over polarisations. The film is free-standing and has that mean ε, and the sunlight is AM1.5G. The sphere is far smaller than the wavelength, and a value for a range is a mean over photon energy. The dip is the lowest clear local minimum from 390 to 750 nm, and its place is only rough."], "caution": "Some of these results are doubtful; see the notes after them.", "structure": {"cell": {"a": 4.279, "c": 3.173}, "sites": [["Ru", "2e", 0, 0.5, 0.5], ["Hf", "1a", 0, 0, 0], ["Si", "1c", 0.5, 0.5, 0]], "relaxed_in": "r²SCAN", "starting_structure": "a calculated one from the Open Quantum Materials Database"}, "values": {"unscreened_plasma_energy_of_free_electrons_eV": null, "polarisation_of_plasmon_and_onset": "none, as they are those of the mean ε", "lowest_plasmon_eV": null, "interband_onset_eV": null, "reflectance_percent": {"450 nm": 45, "550 nm": 45, "633 nm": 45, "650 nm": 46}, "permittivity_at_633_nm": {"ε1": 14, "ε2": 16}, "dip_in_reflectance": {"wavelength_nm": 420, "reflectance_percent": 43}, "interband_ε2": {"0.5 eV": 6.9, "0.75 eV": 31, "1 eV": 28, "1.25 eV": 21, "1.5 eV": 19, "2 eV": 16, "3 eV": 15, "5 eV": 18}, "colour_CIELAB": {"L*": 73, "a*": 0, "b*": 1, "C*": 1}, "sunlight_absorbed_by_an_opaque_piece_percent": 51, "daylight_through_a_10_nm_film_percent": 25, "width_of_hyperbolic_range_eV": 0.0, "absorption_of_a_small_sphere_in_water_um2_per_um3": {"400 to 700 nm": 7.8, "700 to 1350 nm": 3.5}, "mean_interband_ε2_from_800_to_2500_nm": 23}, "ground_state": {"method": "r²SCAN", "program": "dft", "energy_above_hull_meV_per_atom": 70, "magnetic_order": "none"}, "notes_on_the_results": {"notes": ["In this method it is a semimetal, whose few free carriers depend on how the Fermi level is smeared. Their plasma energy comes out about 1.3 eV, which is too rough to count as a value, and the plasmon gets none either.", "Up to 8 eV, the mean ε₂ of the transitions between bands has local peaks of 34 at 0.9 eV and 22 at 4.0 eV. It is already over 1 at 0.3 eV, the lowest energy that is looked at, so no onset is given.", "At 633 nm, depending on the polarisation, it reflects 47% across c and 41% along c, a contrast of 6 points.", "The absorption of a small sphere of it in water has no strong, clear peak between 0.5 and 5 eV, but rises to 27 μm² per μm³ by 5 eV. The sphere's plasmon needs ε₁ near −3.5 and a small ε₂.", "From 0.99 eV to 1.32 eV, ε₁ is negative for one polarisation and positive for another, and that is the widest of several such stretches. But to count as hyperbolic it has to be larger in size than ε₂ in both, and no such range is 0.05 eV wide. Within that stretch it comes nearest at 1.16 eV, where ε is 27 + 17i across c and −3.4 + 33i along c.", "The remaining notes are on the crystal's structure and ground state.", "The crystal lies 70 meV per atom above another structure of this formula, one from the Materials Project in space group Fm-3m."]}, "run_times": {"this_property": ["r²SCAN single point with independent-particle optics (4 atoms, 980 k-points, 490-point k-mesh for the optics, 66 bands, k·p interpolation between the k-points): 38 s on 4 vCPUs (Intel Xeon)."]}}